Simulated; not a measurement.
{"case": "S in place of P at the interface of Au(001) on InP(001)", "method": "The results below are calculated by density functional theory, and not measured. Each follows the name of its functional. The learned potential PET-MAD relaxed 54 starting structures. From its lowest and displacements of the best, r²SCAN in our DFT code (PAW, 500 eV, Gaussian smearing of 0.1 eV) relaxed 12 to 0.02 eV/Å on a shifted 3×3 k-mesh, and gave the listed sites' values on 5×5. The slab has a dipole correction. Its two ends are held, at the distance that PET-MAD's relaxation or else the clean cell gave, unless r²SCAN's stress across it was over 0.3 GPa and so reset that. HSE06, also in our DFT code, ran on the whole cell at r²SCAN's structures. Its value is its difference from r²SCAN on 3×3, added to r²SCAN's. Taking that on 2×2 instead moves the energies and shifts that are given by up to 0.06 eV. For 3 of HSE06's sites our DFT code warned that a state with a gap or unpaired electrons might lie lower, which wasn't pursued. Band edges are the bulk crystal's in the same functional, placed in the cell by the potential at its atoms. For the lower density, only each region's lowest site, and any undistorted rival of a distorted one, were relaxed again by r²SCAN in a wider cell, with spin where they had it and values on 3×3. The meshes leave a change of under about 0.03 eV between the densities unresolved. A site has spin only where a moment is given. Nothing has spin–orbit coupling.", "check_against_measurements": "Too few measurements were found to check this method on compounds: r²SCAN missed 5 measured shifts of the barrier, all but one by hydrogen at an unknown density, by 0.06 eV (root mean square), against 0.14 eV for guessing no change. At contacts on Si and Ge the same method failed its checks of both segregation energies and shifts. No measurement tested a segregation or partition energy at a contact on a compound, which site is lowest, the barriers themselves, or any value in HSE06 or at the lower density.", "numerical_checks": "In 24 cases at contacts, r²SCAN single points in VASP came within 0.08 eV of our DFT code's for one segregation energy each and any shift, and a finer k-mesh moved those by up to 0.04 eV. A longer search found no lower site for that energy but for a form of Se in Si that only a dense sheet can take. A slab thinner by a fifth moved four dopants' energies at one contact by up to 0.07 eV from the semiconductor's interior and 0.13 eV from the metal's.", "limits": "This is one ordered interface at 0 K, with one dopant atom in each cell. It has no steps, dislocations, vacancies, clusters or second phases, which can dominate a real sample, and nothing tests whether so much of the dopant would dissolve.", "interface": "Calculated figures here are r²SCAN's, unless another method is named. Au (fcc, space group Fm-3m, with a = 4.12 Å before straining) is laid with its (001) face on InP(001), and its [1 0 0] direction along the semiconductor's [1 1 0]. The semiconductor has r²SCAN's own lattice, and the contact is strained to fit it, by +1.3% both along that direction and across it. This orientation was picked because it fits a small cell, and needn't be the one in which a real film grows. The InP ends in a plane of 4 In. The next plane has 8 Au, and the one over it 8 Au. The bonds from the semiconductor to the contact, up to 1.2 times the sum of the covalent radii, are 16 In–Au of 2.78 to 2.93 Å. The slab has 28 Å of the semiconductor under 14 Å of the contact. The contact's far face is held on the strained crystal's sites, and is bare. Hydrogen closes 6 of the 8 bonds of the semiconductor's far face, and lone pairs fill the rest. The learned potential PET-MAD searched over where each crystal ends and how the two lie, with single atoms of Au added or removed, and r²SCAN relaxed 10 of its lowest structures. The lowest of those was taken, with chemical potentials in the middle of their range. Short anneals with that potential then found no lower arrangement of the same atoms. The search may have missed a lower structure, and kept only abrupt ones, so any mixing or further reaction of the two crystals is left out. The structure wasn't compared with a measured one.", "definitions": "The segregation energy is that of the cell with S on the lowest site found at the interface, less that with it on the lowest found in one side's interior, both in place of P. It is negative where the dopant prefers the interface, which reaches from about 5.7 Å under the boundary to 4.1 Å over it. The boundary is the height at which InP, below, meets Au. The energies in sites count from that lowest site at the interface. Every cell is neutral and has one dopant, so in an interior too the dopants form a sheet. Its carriers can pass to the other side, 1 to 2 nm away, so that reference isn't a bulk crystal's at a set Fermi level. The shift is the doped cell's barrier for electrons less the clean cell's, from the electrostatic potential at the deep atoms of each side, so that it includes any band bending in the first 1 to 2 nm. The barrier for holes changes by as much the other way. A barrier lies between the Fermi level and a band edge of bulk InP, and is negative where the Fermi level is in that band. It wasn't tried in place of In or Au or as an interstitial, where it may lie lower.", "warnings": ["Inside InP the dopant trades some charge with Au, which lowers that reference by an amount that depends on its depth and density.", "Some of these results are doubtful; see the notes after them."], "dopant_density_in_1e14_per_cm2": 1.43, "segregation_energy_eV": {"from the interior of InP": {"r2SCAN": -0.8, "HSE06": -0.82}}, "electron_barrier_shift_eV": {"r2SCAN": -0.3, "HSE06": -0.33}, "lowest_site_at_the_interface": {"relaxed_in": "r2SCAN", "place": "the second atomic layer of InP", "sort": "in place of P", "height_over_the_boundary_A": -2.6, "neighbours": "4 In at 2.59 to 2.76 Å", "replaces_atom": 73}, "barriers_eV": {"r2SCAN": {"clean": {"for electrons": 0.35, "for holes": 0.68}, "doped": {"for electrons": 0.05, "for holes": 0.98}}, "HSE06": {"clean": {"for electrons": 0.46, "for holes": 0.89}, "doped": {"for electrons": 0.13, "for holes": 1.22}}}, "at_a_lower_density_in_r2SCAN": {"dopant_density_in_1e14_per_cm2": 0.72, "segregation_energy_eV": {"from the interior of InP": -0.65}, "electron_barrier_shift_eV": -0.16, "neighbours_at_the_interface": "4 In at 2.59 to 2.72 Å"}, "sites": [{"relaxed_in": "r2SCAN", "place": "the interior of InP", "sort": "in place of P", "height_over_the_boundary_A": -14.3, "neighbours": "4 In at 2.63 to 2.64 Å", "replaces_atom": 38, "counts_as_the_interface": false, "energy_eV": {"r2SCAN": 0.8, "HSE06": 0.82}, "raises_the_upper_ends_levels_against_the_lowers_by_eV": {"r2SCAN": 1.03}}, {"relaxed_in": "r2SCAN", "place": "the sixth atomic layer of InP", "sort": "in place of P", "height_over_the_boundary_A": -8.4, "neighbours": "4 In at 2.62 to 2.68 Å", "replaces_atom": 42, "counts_as_the_interface": false, "energy_eV": {"r2SCAN": 0.53}, "raises_the_upper_ends_levels_against_the_lowers_by_eV": {"r2SCAN": 0.83}}, {"relaxed_in": "r2SCAN", "place": "the fourth atomic layer of InP", "sort": "in place of P", "height_over_the_boundary_A": -5.5, "neighbours": "4 In at 2.61 to 2.70 Å", "replaces_atom": 71, "counts_as_the_interface": true, "energy_eV": {"r2SCAN": 0.31, "HSE06": 0.29}, "electron_barrier_shift_eV": {"r2SCAN": -0.7, "HSE06": -0.77}}, {"relaxed_in": "r2SCAN", "place": "the second atomic layer of InP", "sort": "in place of P", "height_over_the_boundary_A": -2.6, "neighbours": "4 In at 2.59 to 2.76 Å", "replaces_atom": 73, "counts_as_the_interface": true, "energy_eV": {"r2SCAN": 0.0, "HSE06": 0.0}, "electron_barrier_shift_eV": {"r2SCAN": -0.3, "HSE06": -0.33}}], "change_in_an_electrons_potential_energy": {"about": "In r²SCAN, with the dopant on that lowest site: the median over the other atoms in slices of 4 Å, against the deep atoms of InP.", "height_over_the_boundary_A": [-29, -26, -22, -18, -14, -10, -6, -2, 2, 6, 10, 14], "eV": [0.0, 0.0, 0.0, 0.0, 0.0, 0.0, -0.01, 0.09, 0.28, 0.3, 0.31, 0.3]}, "structures": {"about": "Cartesian positions in Å, both relaxed in r²SCAN. The doped one has the lowest site at the interface, and began from PET-MAD's relaxed structure. Atoms count from 1.", "cell": [[8.3535, 0.0, 0.0], [0.0, 8.3535, 0.0], [0.0, 0.0, 58.1638]], "boundary_z": 36.5, "held_atoms": [1, 2, 8, 9, 15, 16, 22, 23, 29, 30, 31, 32, 33, 34, 114, 115, 119, 120, 124, 125, 129, 130, 134, 135, 139, 140, 144, 145, 149, 150], "clean": ["P 4.171 6.384 7.728", "In 6.073 2.080 9.005", "P 6.258 4.172 10.475", "In 8.348 0.027 11.955", "P 8.349 2.090 13.452", "In 2.071 6.266 14.910", "P 2.084 0.001 16.388", "P 4.171 1.966 7.344", "In 6.446 6.257 9.005", "P 6.262 8.349 10.475", "In 8.348 4.154 11.955", "P 8.349 6.267 13.412", "In 2.096 2.089 14.910", "P 2.084 4.177 16.387", "P 8.348 6.140 7.344", "In 2.270 2.080 9.005", "P 2.085 4.172 10.475", "In 4.172 8.331 11.954", "P 4.172 2.090 13.412", "In 6.273 6.266 14.910", "P 6.261 0.001 16.388", "P 8.348 2.206 7.728", "In 1.896 6.257 9.005", "P 2.082 8.349 10.475", "In 4.172 4.204 11.955", "P 4.172 6.267 13.452", "In 6.248 2.089 14.910", "P 6.261 4.177 16.388", "H 4.171 7.615 7.033", "H 4.171 5.523 6.611", "H 4.171 3.371 7.124", "H 8.348 7.545 7.121", "H 8.348 3.435 7.030", "H 8.348 1.341 6.614", "In 4.173 4.180 17.865", "P 4.173 6.265 19.346", "In 6.260 2.088 20.821", "P 6.262 4.176 22.299", "In 8.350 -0.001 23.777", "P 8.350 2.087 25.255", "In 2.085 6.263 26.733", "P 2.086 -0.002 28.211", "In 4.174 4.174 29.689", "In 4.173 8.350 17.865", "P 4.173 2.088 19.341", "In 6.263 6.264 20.821", "P 6.262 -0.001 22.299", "In 8.350 4.175 23.777", "P 8.350 6.264 25.255", "In 2.086 2.086 26.733", "P 2.086 4.175 28.211", "In 4.174 -0.003 29.689", "In 8.349 4.174 17.865", "P 8.350 6.265 19.341", "In 2.086 2.088 20.821", "P 2.085 4.176 22.299", "In 4.173 -0.002 23.777", "P 4.174 2.087 25.255", "In 6.262 6.263 26.733", "P 6.262 -0.002 28.211", "In 8.351 4.174 29.689", "In 8.349 0.003 17.865", "P 8.350 2.088 19.346", "In 2.083 6.264 20.821", "P 2.085 -0.001 22.299", "In 4.173 4.176 23.777", "P 4.174 6.264 25.255", "In 6.262 2.086 26.733", "P 6.262 4.175 28.211", "In 8.351 -0.003 29.689", "P 8.351 6.262 31.167", "In 2.086 2.085 32.646", "P 2.086 4.173 34.131", "In 4.175 8.349 35.672", "P 4.174 6.262 31.167", "In 6.263 2.085 32.646", "P 6.263 4.174 34.131", "In 8.351 8.350 35.672", "Au 2.087 8.349 37.694", "Au -0.001 8.348 39.647", "Au 6.264 8.348 41.641", "Au -0.001 2.084 37.509", "Au 6.264 2.083 39.666", "Au 4.176 2.083 41.650", "Au 6.264 8.349 37.694", "Au 4.176 8.348 39.647", "Au 2.088 8.348 41.641", "Au 4.175 2.084 37.509", "Au 2.087 2.083 39.666", "Au -0.001 2.083 41.650", "P 8.351 2.086 31.167", "In 2.086 6.262 32.646", "P 2.086 8.350 34.131", "In 4.175 4.173 35.672", "P 4.174 2.086 31.167", "In 6.263 6.262 32.646", "P 6.263 8.350 34.131", "In 8.352 4.173 35.672", "Au 2.087 4.172 37.694", "Au -0.001 4.172 39.647", "Au 6.264 4.171 41.641", "Au -0.001 6.261 37.509", "Au 6.264 6.260 39.666", "Au 4.176 6.259 41.650", "Au 6.264 4.172 37.694", "Au 4.176 4.172 39.647", "Au 2.088 4.171 41.641", "Au 4.175 6.261 37.509", "Au 2.087 6.260 39.666", "Au -0.001 6.259 41.650", "Au 2.088 2.082 43.654", "Au 0.000 2.081 45.658", "Au 6.265 2.080 47.652", "Au 4.174 2.080 49.652", "Au 2.064 2.080 51.664", "Au 0.000 8.347 43.646", "Au 6.265 8.346 45.652", "Au 4.177 8.346 47.648", "Au 2.086 8.345 49.652", "Au 8.330 8.345 51.664", "Au 2.088 6.259 43.654", "Au 0.000 6.258 45.658", "Au 6.265 6.257 47.652", "Au 4.174 6.256 49.652", "Au 2.064 6.256 51.664", "Au 0.000 4.170 43.646", "Au 6.265 4.170 45.652", "Au 4.177 4.169 47.648", "Au 2.086 4.168 49.652", "Au 8.330 4.168 51.664", "Au 6.265 2.082 43.654", "Au 4.177 2.081 45.658", "Au 2.088 2.080 47.652", "Au 8.351 2.080 49.652", "Au 6.241 2.080 51.664", "Au 4.176 8.347 43.646", "Au 2.089 8.346 45.652", "Au 0.000 8.346 47.648", "Au 6.262 8.345 49.652", "Au 4.153 8.345 51.664", "Au 6.265 6.259 43.654", "Au 4.177 6.258 45.658", "Au 2.088 6.257 47.652", "Au 8.351 6.256 49.652", "Au 6.241 6.256 51.664", "Au 4.176 4.170 43.646", "Au 2.089 4.170 45.652", "Au 0.000 4.169 47.648", "Au 6.262 4.168 49.652", "Au 4.153 4.168 51.664"], "doped": ["P 4.171 6.384 7.691", "In 6.073 2.080 8.968", "P 6.257 4.172 10.436", "In 8.347 0.026 11.915", "P 8.347 2.089 13.410", "In 2.069 6.264 14.866", "P 2.081 -0.001 16.343", "P 4.171 1.966 7.307", "In 6.446 6.257 8.968", "P 6.260 8.349 10.436", "In 8.347 4.154 11.914", "P 8.347 6.266 13.370", "In 2.094 2.087 14.866", "P 2.081 4.176 16.342", "P 8.348 6.140 7.307", "In 2.270 2.080 8.968", "P 2.084 4.172 10.436", "In 4.170 8.330 11.914", "P 4.170 2.089 13.370", "In 6.271 6.264 14.866", "P 6.258 -0.001 16.343", "P 8.348 2.206 7.691", "In 1.896 6.257 8.968", "P 2.081 8.349 10.436", "In 4.170 4.203 11.915", "P 4.170 6.266 13.410", "In 6.246 2.087 14.866", "P 6.257 4.176 16.342", "H 4.171 7.615 6.996", "H 4.171 5.523 6.574", "H 4.171 3.371 7.087", "H 8.348 7.545 7.084", "H 8.348 3.435 6.992", "H 8.348 1.341 6.577", "In 4.169 4.178 17.819", "P 4.169 6.262 19.298", "In 6.255 2.085 20.771", "P 6.257 4.173 22.248", "In 8.345 -0.004 23.723", "P 8.346 2.083 25.201", "In 2.080 6.262 26.677", "P 2.080 -0.005 28.157", "In 4.167 4.171 29.625", "In 4.169 8.348 17.819", "P 4.169 2.086 19.292", "In 6.259 6.261 20.771", "P 6.257 -0.004 22.247", "In 8.345 4.172 23.725", "P 8.345 6.262 25.200", "In 2.080 2.081 26.677", "P 2.080 4.172 28.149", "In 4.172 -0.006 29.633", "In 8.346 4.171 17.818", "P 8.345 6.262 19.292", "In 2.082 2.085 20.771", "P 2.080 4.173 22.248", "In 4.168 -0.005 23.723", "P 4.168 2.083 25.200", "In 6.257 6.260 26.675", "P 6.257 -0.005 28.153", "In 8.346 4.171 29.625", "In 8.346 0.001 17.819", "P 8.345 2.086 19.298", "In 2.079 6.261 20.771", "P 2.080 -0.004 22.247", "In 4.168 4.173 23.725", "P 4.168 6.262 25.200", "In 6.256 2.083 26.675", "P 6.257 4.171 28.150", "In 8.342 -0.006 29.633", "P 8.329 6.254 31.105", "In 2.080 2.011 32.534", "S 2.082 4.171 33.956", "In 4.185 8.345 35.663", "P 4.186 6.254 31.105", "In 6.257 2.076 32.621", "P 6.259 4.170 34.079", "In 8.333 8.344 35.663", "Au 2.084 8.351 37.679", "Au 0.010 8.347 39.636", "Au 6.263 8.346 41.632", "Au -0.002 2.072 37.482", "Au 6.262 2.079 39.661", "Au 4.177 2.080 41.640", "Au 6.261 8.350 37.700", "Au 4.160 8.347 39.637", "Au 2.086 8.347 41.633", "Au 4.170 2.071 37.483", "Au 2.085 2.096 39.648", "Au -0.006 2.080 41.640", "P 8.329 2.088 31.104", "In 2.081 6.332 32.534", "P 2.082 8.348 34.103", "In 4.211 4.173 35.707", "P 4.185 2.088 31.104", "In 6.258 6.264 32.622", "P 6.258 8.347 34.090", "In 8.309 4.174 35.705", "Au 2.084 4.170 37.613", "Au 0.031 4.172 39.647", "Au 6.263 4.171 41.633", "Au -0.001 6.270 37.485", "Au 6.262 6.261 39.657", "Au 4.177 6.261 41.640", "Au 6.261 4.167 37.756", "Au 4.138 4.172 39.647", "Au 2.086 4.171 41.654", "Au 4.170 6.271 37.486", "Au 2.085 6.247 39.646", "Au -0.006 6.261 41.640", "Au 2.087 2.079 43.647", "Au -0.002 2.083 45.653", "Au 6.265 2.082 47.650", "Au 4.174 2.080 49.652", "Au 2.064 2.080 51.664", "Au -0.002 8.347 43.644", "Au 6.264 8.346 45.652", "Au 4.177 8.346 47.647", "Au 2.086 8.345 49.652", "Au 8.330 8.345 51.664", "Au 2.087 6.262 43.646", "Au -0.002 6.256 45.653", "Au 6.265 6.256 47.650", "Au 4.174 6.257 49.652", "Au 2.064 6.257 51.664", "Au -0.002 4.170 43.643", "Au 6.264 4.170 45.645", "Au 4.177 4.169 47.648", "Au 2.086 4.168 49.652", "Au 8.330 4.168 51.664", "Au 6.263 2.079 43.646", "Au 4.177 2.083 45.653", "Au 2.088 2.081 47.650", "Au 8.351 2.080 49.652", "Au 6.241 2.080 51.664", "Au 4.175 8.347 43.644", "Au 2.088 8.346 45.650", "Au -0.001 8.346 47.647", "Au 6.262 8.345 49.652", "Au 4.153 8.345 51.664", "Au 6.263 6.260 43.645", "Au 4.177 6.256 45.653", "Au 2.088 6.257 47.650", "Au 8.351 6.257 49.652", "Au 6.241 6.257 51.664", "Au 4.176 4.170 43.643", "Au 2.088 4.170 45.651", "Au -0.001 4.169 47.648", "Au 6.262 4.168 49.652", "Au 4.153 4.168 51.664"]}, "notes_on_the_results": {"warnings": ["In r²SCAN a site about halfway to the interior of InP differs from the like site there by −0.26 eV, so that reference depends on its depth or its neighbours.", "In r²SCAN the segregation energy from InP changes by +0.15 eV at the lower density, so the main value isn't a lone dopant's."]}, "run_times": ["r²SCAN relaxation in our DFT code, 14 runs (150 atoms): 354 to 831 s each on 16 vCPUs (AMD EPYC).", "search of the dopant's sites with the learned potential PET-MAD (150 atoms): 151 s on 16 vCPUs (AMD EPYC).", "r²SCAN single point in our DFT code, 7 runs (150 to 300 atoms): 258 to 576 s each on 32 vCPUs (AMD EPYC).", "r²SCAN single point in our DFT code, 13 runs (150 atoms): 109 to 809 s each on 16 vCPUs (AMD EPYC).", "HSE06 single point in our DFT code, 4 runs (150 atoms): 698 to 855 s each on 60 vCPUs (Intel Xeon).", "HSE06 single point in our DFT code, 4 runs (150 atoms): 245 to 302 s each on 32 vCPUs (AMD EPYC).", "r²SCAN relaxation in our DFT code, 6 runs (300 atoms): 389 to 999 s each on 32 vCPUs (AMD EPYC).", "r²SCAN band edges of a bulk crystal in our DFT code, 2 runs (2 atoms): 6 to 7 s each on 16 vCPUs (AMD EPYC).", "HSE06 band edges of a bulk crystal in our DFT code (2 atoms): 11 s on 16 vCPUs (AMD EPYC)."]}